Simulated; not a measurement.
{"material": "amorphous Zr₆₂Si₃₈", "nominal_atomic_percent": {"Si": 38.0, "Zr": 62.0}, "how_its_cells_were_made": "The learned potential PET-MAD-S 1.6 cooled 6 melts of about 100 atoms (starting temperature 2500 to 2800 K) at 28 to 31 K/ps, with its pressure corrected to DFT's, to 45% of their starting temperature, and then to 300 K in a few ps. VASP, in r²SCAN at one k-point, without spin, then relaxed each glass's atoms and volume at 0 K. So fast a quench leaves more disorder than a real glass has, and the composition may really crystallise or unmix.", "cell": "Number 2 of 6. One cell's values scatter about the glass's.", "atoms_in_the_cell": {"Si": 38, "Zr": 62}, "structure": {"method": "A learned potential's quench, relaxed in r²SCAN by VASP.", "cubic_cell_side_angstrom": 12.512, "positions_angstrom": {"Si": [[11.13, 3.7, 2.83], [10.85, 7.61, 6.76], [8.69, 7.47, 12.17], [9.3, 5.38, 9.02], [5.97, 9.97, 1.14], [6.8, 8.09, 10.65], [9.56, 10.79, 9.78], [11.43, 1.36, 2.89], [6.69, 12.08, 10.38], [3.82, 9.35, 8.16], [11.16, 7.5, 2.76], [4.12, 1.24, 6.05], [6.54, 1.56, 0.72], [8.56, 3.38, 12.19], [11.06, 1.63, 7.48], [7.54, 1.23, 4.18], [11.82, 9.81, 2.1], [5.07, 4.75, 11.76], [6.75, 2.07, 7.53], [0.08, 0.44, 0.94], [2.43, 5.96, 3.56], [3.21, 8.33, 0.4], [1.13, 3.97, 12.37], [4.01, 7.75, 2.67], [4.09, 3.56, 2.85], [2.5, 0.22, 1.31], [1.47, 9.6, 4.75], [2.03, 8.77, 9.98], [5.59, 9.66, 6.48], [5.29, 5.04, 9.34], [1.92, 1.1, 5.0], [1.3, 4.36, 7.58], [8.53, 10.4, 4.51], [3.65, 1.5, 10.04], [4.84, 5.45, 6.39], [7.7, 6.85, 3.35], [7.84, 4.46, 3.85], [10.8, 10.94, 11.82]], "Zr": [[11.0, 4.68, 7.22], [8.04, 10.13, 11.95], [4.36, 0.9, 3.29], [12.23, 2.78, 5.17], [8.8, 0.6, 11.7], [2.16, 11.4, 9.31], [0.96, 9.01, 7.32], [10.13, 5.69, 4.53], [0.0, 6.61, 8.91], [4.97, 12.36, 8.36], [5.31, 5.83, 3.82], [11.64, 0.15, 9.74], [3.27, 5.55, 1.04], [2.79, 3.85, 5.28], [7.14, 10.05, 8.69], [9.26, 7.99, 9.29], [6.38, 4.11, 1.48], [3.62, 7.93, 5.46], [10.03, 0.11, 4.84], [3.56, 10.42, 2.44], [7.36, 4.76, 7.32], [9.97, 10.31, 7.21], [7.48, 5.49, 10.85], [11.17, 8.24, 0.09], [2.94, 6.47, 8.07], [10.78, 5.53, 11.24], [9.42, 2.82, 9.54], [8.84, 2.25, 2.26], [3.87, 2.53, 0.3], [8.85, 8.9, 2.21], [5.82, 3.12, 5.06], [10.22, 11.8, 1.72], [6.06, 9.18, 3.83], [5.94, 7.37, 8.08], [11.23, 9.45, 4.68], [1.2, 6.76, 11.69], [11.18, 2.65, 0.23], [0.11, 11.84, 6.52], [12.31, 3.29, 9.8], [8.11, 8.1, 5.96], [0.59, 6.5, 5.51], [3.23, 11.22, 5.94], [4.73, 9.85, 11.02], [1.47, 1.4, 11.45], [1.45, 2.58, 2.42], [0.15, 5.51, 1.9], [4.28, 3.19, 7.84], [4.76, 12.31, 12.25], [1.32, 8.2, 2.38], [1.7, 1.59, 7.85], [2.78, 4.19, 10.24], [1.17, 10.48, 12.48], [6.25, 2.47, 10.41], [8.98, 2.72, 5.87], [11.99, 9.53, 9.92], [4.21, 7.08, 10.7], [9.31, 5.5, 1.46], [7.23, 11.89, 2.38], [0.79, 11.83, 3.34], [6.66, 12.07, 5.85], [8.56, 0.33, 8.33], [6.12, 7.29, 0.8]]}}, "density": {"method": "The volume that VASP's r²SCAN gave after the learned potential's quench.", "known_error": "Against 31 measured amorphous metals it was 3% high on average, and its root-mean-square error in a change was 9%.", "g_per_cm3": 5.7}, "resistivity": {"method": "Calculated by the Kubo–Greenwood formula, in r²SCAN without spin, by our plane-wave PAW DFT code, at 500 eV on a shifted 3×3×3 mesh. The formula's delta function is broadened to a half-width of 0.1 eV at 1/e of its height. The conductivity is averaged over the axes. The structure is VASP's relaxed one, with no thermal motion, so the temperature enters only by the Fermi function. Spin–orbit coupling, localisation beyond the cell, and a real sample's impurities, voids and surfaces are left out.", "known_error": "It narrowly missed our bar on 93 measured amorphous metals with under 40% of Mn, Fe and Co. It was about 10% low on average, and the root-mean-square error of the logarithm was 26% (32% among films), against 53% for one constant. By a split made afterwards, the 71 that are based on transition metals give 21% against 28%, with 83% of clearly different pairs in the right order, where our bar is 85%. All ten that measure over 300 µΩ cm came out at 0.4 to 0.7 of that. Only one of the 93 held nitrogen, and none was a boride or phosphide of an early transition metal.", "at_300_k_microohm_cm": 225.0, "at_other_broadenings_microohm_cm": {"0.05 eV": 228.0, "0.2 eV": 209.0, "0.4 eV": 204.0}, "notes_on_the_results": {"cautions": ["The ten checked alloys that were calculated at over 200 µΩ cm came out at 0.5 to 1.4 of their measured values, and mostly too low."]}}, "density_of_states": {"method": "Our sums over the same levels, in r²SCAN without spin, by our plane-wave PAW DFT code, each broadened by exp(−x²/s²) with s = 0.15 eV, and counting both spins.", "known_error": "It wasn't checked against measurements. A measured Sommerfeld coefficient is larger than the bare one, by the electrons' coupling to vibrations and spins.", "at_the_fermi_level_per_ev_and_atom": 0.68}, "run_times": ["r²SCAN ground state and Kubo–Greenwood sums in our DFT code (100 atoms): 193 s on 16 vCPUs (AMD EPYC)."]}